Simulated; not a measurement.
{"formula": "BaAu2O4", "space_group": "I4_1/a", "property": "a calculation that gave no result", "of": {"calculation": "the study of a defect", "settings": {"put": "Yb", "on": "Ba", "light": true}}, "method": {"name": "the study of a defect, for the crystal as relaxed in r²SCAN", "program": "VASP 6.6.1"}, "notes": ["The remaining notes are on the crystal's structure and ground state.", "In our tests on compounds of Rh, Ir, Pd, Pt or Au with oxygen or a halogen, the gap in r²SCAN was typically 30 to 50% narrower than HSE06's, which may itself be too wide."], "structure": {"origin_choice": 2, "cell": {"a": 6.472, "c": 10.27}, "sites": [["Ba", "4a", 0, 0.25, 0.125], ["Au", "8d", 0, 0, 0.5], ["O", "16f", 0.1491, 0.0153, 0.3291]], "relaxed_in": "r²SCAN", "starting_structure": "a measured one from the Crystallography Open Database"}, "ground_state": {"method": "r²SCAN", "program": "our DFT code", "energy_above_hull_meV_per_atom": 0, "magnetic_order": "none"}, "notes_on_the_results": {"notes": ["Its levels aren't settled, since at a charge of +2, +1, 0 and −2 a run didn't finish or didn't settle."]}, "run_times": {"this_calculation": ["Our DFT code, r²SCAN single point (14 atoms, 4×4×4 k-mesh): 10 s on 4 vCPUs (AMD EPYC).", "Our DFT code, HSE06 single point with band energies (14 atoms, 4×4×4 k-mesh, bands at 2 k-points): 59 s on 16 vCPUs (AMD EPYC).", "Our DFT code, r²SCAN single point with band energies (14 atoms, 5×5×5 k-mesh, bands at 4 k-points): 13 s on 4 vCPUs (AMD EPYC).", "Our DFT code, r²SCAN DFPT Γ-point phonons, permittivity and Born charges with their ground state (14 atoms, 75 k-points, further k-points of its own for the field's response): 1.7 min on 4 vCPUs (Intel Xeon Platinum 8375C).", "pydefect, finite-size charge corrections, 4 runs: 2 s each on 4 vCPUs (AMD EPYC), summing to 8 s."]}}